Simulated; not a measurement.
{"formula": "Nb2Cr4Si3C3", "space_group": "C2/c", "property": "magnetic ground state among collinear orders", "method": {"name": "r²SCAN", "program": "dft", "known_error": "On metals of V to Ni other than oxides and halides in our tests, it told rightly whether a magnet has a net moment or is an antiferromagnet in 82 of 96, made strong magnets' net moments 14% too large on average, and gave moments to 13 of 22 that have no magnetic order. Its competing phases and elements may have used any of our builds. Put on one zero, their energies agreed within 0.13 meV per atom in nine of ten, but about one magnetic run in fifty ended in another state."}, "notes": ["The moments are spins alone, and a site's is that within a sphere whose radius is about 0.4 of its atom's shortest bond.", "A label such as Cr1 counts that element's sites, in the structure's order.", "r²SCAN puts the magnetic metals Cr, Fe and Co too low in energy beside many of their compounds, so one that has been made can seem unstable, most of all where that element is among its competing phases.", "Plain r²SCAN's moments in the antiferromagnetic metals that we tested were about right where the measured ones are large, but 1 to 2 μB too high where those are about 2 μB or less. Plain r²SCAN also gives moments, small or large, to many metals that have no magnetic order."], "caution": "Some of these results are doubtful; see the notes after them.", "structure": {"cell": {"a": 8.792, "b": 5.065, "c": 12.499, "beta": 103.65}, "sites": [["Nb", "8f", 0.044, 0.0824, 0.8842], ["Cr", "8f", 0.111, 0.4124, 0.084], ["Cr", "8f", 0.2242, 0.4172, 0.416], ["Si", "4e", 0, 0.4702, 0.25], ["Si", "8f", 0.2215, 0.1355, 0.2494], ["C", "4c", 0.25, 0.25, 0], ["C", "8f", 0.0835, 0.2504, 0.5001]], "relaxed_in": "r²SCAN", "starting_structure": "a calculated one from the Open Quantum Materials Database"}, "values": {"magnetic_order": "antiferromagnetic", "kind_of_order_is_decided_in_this_method": true, "net_moment_μB_per_formula_unit": 0.0, "site_moments_μB": {"Cr1": [0.95, -0.95], "Cr2": [0.95, -0.95]}, "list_of_orders": [{"order": "the ground state's order (spins opposed in all of the Cr2–Cr2 pairs at 2.65 Å, all of the Cr1–Cr1 pairs at 2.66 Å, all of the Cr1–Cr2 pairs at 2.67 Å and all at 4.03 Å)", "energy_meV_per_magnetic_atom": -41}, {"order": "spins opposed in all of the Cr2–Cr2 pairs at 2.65 Å, none of the Cr1–Cr1 pairs at 2.66 Å, none of the Cr1–Cr2 pairs at 2.67 Å and all at 4.03 Å", "energy_meV_per_magnetic_atom": -21}, {"order": "spins opposed in all of the Cr2–Cr2 pairs at 2.65 Å, all of the Cr1–Cr1 pairs at 2.66 Å, all of the Cr1–Cr2 pairs at 2.67 Å and none at 4.03 Å", "energy_meV_per_magnetic_atom": -20}, {"order": "spins opposed in none of the Cr2–Cr2 pairs at 2.65 Å, none of the Cr1–Cr1 pairs at 2.66 Å, all of the Cr1–Cr2 pairs at 2.67 Å and all at 4.03 Å (0.3 to 0.8 μB on Cr)", "energy_meV_per_magnetic_atom": 0}]}, "ground_state": {"method": "r²SCAN", "program": "dft", "energy_above_hull_meV_per_atom": 82}, "notes_on_the_results": {"notes": ["By their coarse meshes of k-points, the list's energies can be several meV off.", "Spins are opposed in all of the Cr2–Cr2 pairs at 2.65 Å and in all of the Cr1–Cr1 pairs at 2.66 Å. The spins form alternating (001) layers, 2.0 to 4.0 Å apart.", "This is the lowest state found from 64 collinear starts. The list's distances and energies, per Cr, are from rougher runs with fewer k-points, on one structure close to the final one. With the two compared states relaxed and with the full k-points, this state lies 57 meV per Cr below parallel spins. The list leaves out further states, from −9.6 up."]}}